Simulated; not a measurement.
{"molecule": "Nb(NEt2)", "what": "The cross section and rate for the ionisation of (diethylamido)niobium by electrons, with its polarisability, in the gas", "formula": "C4H10NNb", "ligands": {"NEt2": "diethylamido"}, "about": "Each species is calculated as one molecule in vacuum, in its lowest form found. Molecules are chosen to fill series, and some have never been made.", "series": ["The ions of M(NEt2), in the gas", "The ions of NbX, in the gas", "The ions of Nb(NEt2)ₙ, in the gas"], "method": {"structure": "The lowest form found of the neutral, a quintet, from starts that the learned potential OrbMol-v2 proposed. It was relaxed in ωB97X-D3(BJ), in PySCF.", "cross_section": "The binary-encounter-Bethe (BEB) model of Kim and Rudd (Phys. Rev. A 50, 3954), a formula with no fitted constant, on the binding and kinetic energies of Hartree–Fock orbitals from PySCF 2.15.1. Those are in def2-TZVP. The level with the largest share (93%) of the orbital that ωB97X-D3(BJ)'s ion lacks is moved to ωB97M-V's vertical ionisation energy, as is any that lies above that, and the others keep Hartree–Fock's energies, which are often too deep. The rates depend strongly on those levels, so they're rougher than the peak. It's the total over all the ions that a collision gives, but leaves out excitation followed by autoionisation. Orbitals of like energies are listed together. Atoms beyond Ne have that basis uncontracted, and SBKJC core potentials, after Huo and Kim (Chem. Phys. Lett. 319, 576). Ionisation from those cores is left out.", "on_G₀W₀'s_levels": "The same sum, on ωB97X-D3(BJ)'s orbitals in that basis, with their binding energies from PySCF's G₀W₀ (density-fitted, by analytic continuation), and with no level moved. Each estimates a band of the photoelectron spectrum, without spin–orbit coupling, though beyond about 20 eV a real band often breaks up into satellites. Levels that DFT puts deeper than 40 eV only keep DFT's energies, and are marked so. A level's make-up is Löwdin's, in the free atoms' orbitals. Each spin has levels of its own, which only roughly stand for the ion's multiplets.", "dipole_and_polarisability": "ωB97M-V without its VV10 term, in PySCF, with all electrons in x2c-TZVPPall and diffuse functions. The polarisability is the electronic part alone, from the dipole in small static fields."}, "checks_against_measurements": ["On 1 measured peak cross section of a transition metal's compound, BEB on Hartree–Fock's levels is off by 0.30 Å² (2.0%), but that is too few to judge. BEB on G₀W₀'s levels is off by 9.7%.", "The rates, and the cross sections away from the peak, aren't checked.", "On 23 measured first photoelectron bands of transition metals' compounds (mostly closed shells), G₀W₀ is off by a mean of 0.25 eV (2.6%) and at most 0.7 eV, which passes the limit of 5% that was set beforehand. Their deeper levels aren't checked.", "On 16 measured polarisabilities (of hydrides, halides, three metallocenes and OsO4), ωB97M-V is off by a mean of 0.31 Å³ (3.6%), which passes the limit of 6% that was set beforehand, as do its trends. It had no case like this one, so this counts as unchecked."], "vertical_ionisation_energy_eV": {"ωB97M-V": 5.92, "PBE0-D3(BJ)": 6.07, "r²SCAN-D4": 6.12, "B2GP-PLYP-D3(BJ)": 5.96, "CCSD(T)": 6.08}, "Hartree–Fock_orbitals_[binding_eV,kinetic_eV,electrons]": [[6.2, 12.9, 1, "moved to the ionisation energy"], [8.3, 43.5, 3], [8.9, 38.2, 1], [9.6, 41.7, 1], [11.9, 42.0, 2], [12.9, 34.6, 2], [13.4, 31.6, 2], [13.9, 29.3, 2], [14.4, 30.8, 4], [15.4, 29.9, 2], [16.8, 27.9, 4], [17.3, 26.7, 2], [21.0, 37.1, 2], [23.0, 35.7, 2], [25.9, 39.2, 2], [27.9, 36.1, 2], [31.9, 45.8, 2], [40.9, 46.3, 2], [42.7, 44.8, 1], [46.4, 44.4, 3], [71.3, 31.0, 1], [75.0, 30.3, 1], [305.6, 435.9, 8], [422.2, 601.9, 2]], "BEB_cross_section_Å²": {"8 eV": 0.82, "10 eV": 1.99, "12 eV": 3.25, "15 eV": 5.31, "20 eV": 9.25, "30 eV": 14.6, "50 eV": 18.6, "70 eV": 19.3, "100 eV": 18.5, "200 eV": 14.5, "500 eV": 8.4, "1000 eV": 5.07}, "its_peak": {"eV": 68, "Å²": 19.3}, "BEB_rate_coefficient_for_Maxwellian_electrons_m³_per_s": {"kT = 2 eV": {"value": 2.4e-15, "with_the_methods'_highest_and_lowest_ionisation_energies": [2.1e-15, 2.4e-15]}, "kT = 3 eV": {"value": 1e-14, "with_the_methods'_highest_and_lowest_ionisation_energies": [9.6e-15, 1e-14]}, "kT = 5 eV": {"value": 4.2e-14, "with_the_methods'_highest_and_lowest_ionisation_energies": [4.1e-14, 4.2e-14]}, "kT = 10 eV": {"value": 1.6e-13, "with_the_methods'_highest_and_lowest_ionisation_energies": [1.6e-13, 1.6e-13]}}, "on_G₀W₀'s_levels": {"G₀W₀_levels_[binding_eV,kinetic_eV,electrons,make-up]": [[6.3, 16.7, 1, "75% Nb 5s"], [6.5, 42.2, 3, "95% Nb 4d"], [8.5, 41.2, 2, "62% N 2p"], [10.9, 43.3, 2, "36% N 2p, 27% C 2p"], [12.1, 34.7, 2, "54% C 2p, 34% H 1s"], [12.6, 32.6, 2, "56% C 2p, 35% H 1s"], [13.1, 30.0, 2, "54% C 2p, 39% H 1s"], [13.5, 31.5, 4, "60% C 2p, 28% H 1s"], [14.3, 30.9, 2, "60% C 2p, 24% H 1s"], [15.6, 28.2, 4, "60% C 2p, 24% H 1s"], [15.9, 27.8, 2, "56% C 2p, 21% H 1s"], [18.8, 37.7, 2, "31% C 2p, 30% H 1s"], [20.5, 36.8, 2, "37% C 2s, 32% H 1s"], [22.7, 40.2, 2, "42% C 2s, 27% H 1s"], [24.3, 37.1, 2, "57% C 2s, 25% H 1s"], [27.1, 46.4, 2, "36% N 2s, 32% C 2s"], [37.0, 45.8, 2, "100% Nb 4p"], [38.2, 44.7, 1, "96% Nb 4p"], [40.5, 44.8, 3, "99% Nb 4p", "DFT's"], [63.6, 31.0, 1, "99% Nb 4s", "DFT's"], [65.4, 30.8, 1, "99% Nb 4s", "DFT's"], [279.7, 435.5, 8, "99% C 1s", "DFT's"], [391.4, 601.4, 2, "100% N 1s", "DFT's"]], "BEB_cross_section_Å²": {"8 eV": 1.25, "10 eV": 2.93, "12 eV": 4.48, "15 eV": 7.19, "20 eV": 11.8, "30 eV": 17.9, "50 eV": 22.1, "70 eV": 22.6, "100 eV": 21.5, "200 eV": 16.6, "500 eV": 9.55, "1000 eV": 5.74}, "its_peak": {"eV": 65, "Å²": 22.6}, "BEB_rate_coefficient_for_Maxwellian_electrons_m³_per_s": {"kT = 2 eV": 3.2e-15, "kT = 3 eV": 1.4e-14, "kT = 5 eV": 5.5e-14, "kT = 10 eV": 2e-13}, "agreement": "Its first level, at 6.26 eV, is 5% above ωB97M-V's vertical ionisation energy without its spin–orbit shift. Its peak is 17% above that on Hartree–Fock's levels, and its rate at kT = 3 eV is 36% above theirs."}, "in_ωB97M-V": {"dipole_moment_D": 0.37, "mean_polarisability_Å³": 22.9}, "atoms_in_ωB97X-D3(BJ)_Å": "Nb 0.000 0.000 0.000; C -2.523 2.035 -2.306; C -1.710 2.145 -1.015; N -1.706 0.938 -0.200; C -2.981 0.598 0.407; C -2.854 -0.610 1.327; H -2.165 1.188 -2.913; H -3.594 1.881 -2.102; H -2.428 2.956 -2.904; H -0.659 2.378 -1.273; H -2.074 3.003 -0.415; H -3.362 1.466 0.981; H -3.739 0.383 -0.370; H -3.824 -0.864 1.781; H -2.139 -0.412 2.143; H -2.503 -1.495 0.770", "run_times": ["ωB97X-D3(BJ) relaxations of a neutral species, with its vibrations, and its single points in four functionals and with spin–orbit coupling, and its ions at that structure, its Hartree–Fock orbitals and its dipole in small fields, in PySCF (16 atoms): 1,234 s on 8 vCPUs (AMD EPYC).", "ωB97X-D3(BJ) single points of a neutral and its cation, with the neutral's Hartree–Fock orbitals and G0W0 levels, in PySCF (16 atoms): 141 s on 8 vCPUs (AMD EPYC)."]}